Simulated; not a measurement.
{"fragment": "AlH(CH3)", "formula": "AlCH4", "covered_by": "N(CH3)2*, 5 in the cell, or 3.6 a nm²", "face": "Al₃Ti(110)", "about": "Part of a network of reactions for the thermal atomic layer deposition of Al3Ti on itself. The slab was cut from the crystal at rev-vdW-DF2's lattice (a = 3.833, c = 8.610 Å), and is 8.1 Å thick, with its lowest 57% of atoms held and Al outermost. In rev-vdW-DF2 it had the lowest surface energy of 23 endings of 9 low-index faces that aren't polar, each in its smallest cell, at chemical potentials midway between those of the film's equilibria with its two neighbouring solids. In rev-vdW-DF2's tests of this slab with Cl, CO and an adatom, a finer k-mesh than the energies' moved an energy of adsorption by up to 0.03 eV (1.9%), a wider cell (where the site was the same) by 0.007 eV (0.5%), and more held layers by 0.07 eV (4.5%), where the percentages are of those energies' mean size.", "method": "Plane-wave PAW DFT in our DFT code. rev-vdW-DF2 made the structures and vibrations, from starts that learned potentials proposed, and r²SCAN+rVV10, optB88-vdW and RPBE are single points on those structures. optB88-vdW is close kin to rev-vdW-DF2, so their agreement shows little. RPBE has no dispersion, so it binds large fragments too weakly, to the slab and to each other. A star marks what is adsorbed. Energies are electronic, with no zero-point energy unless they say so. PET-MAD ran with D3 dispersion. The slab is Al66Ti18, with its lowest 48 atoms held, in a cell of 1.40 nm² by 25 Å, with a dipole correction. Its k-mesh is 2×2 shifted for structures and 3×3 shifted for energies, which are extrapolated from a Gaussian smearing of 0.2 eV. Each energy had a search for lower electronic states. rev-vdW-DF2's also tested for a magnet, and the other methods have spin only where it found one. In a bond or a structure the slab's atoms are marked (s) and the layer's (l), and z is from the slab's highest atom under the layer alone. Atoms count as bonded within 1.22 times the sum of their covalent radii plus 0.1 Å, and hollows of different stacking aren't told apart. Wavenumbers are with the slab held still, so by the reduced mass the stretch of a bond to one of its atoms is too low, by up to about half where that atom is much the lighter. The layer is held still too, so the stretch of a heavy atom's bond to one of its light atoms can be several times too low. The layer's copies are spectators, and whatever the equation names is added to them. Every structure has that same count, which stay whole on the slab but are arranged anew, and its energy is taken against the layer alone, as its own search arranged it, which needn't be the lowest way. What is added can squeeze the spectators into the rest of a small cell, which can cost more than on a wide face at this coverage. Only a metal atom that is added, bare or in a complex, may bond to spectators, and not if one of its ligands is their like. Any other bond to one counts as another species, and so as another step. Whether such a layer would form, or last at a process's temperature, isn't tested here.", "the_layer_alone_in_rev-vdW-DF2": {"copies_by_their_bonds": {"N to 2 Al": 5}}, "known_errors": ["Against 9 binding energies of H, O and small molecules on Ru, Rh and Ir, derived from measurements, the mean absolute error was 0.33 eV (29% of the mean size) in rev-vdW-DF2, 0.49 (43%) in r²SCAN+rVV10, 0.33 (29%) in optB88-vdW and 0.29 (25%) in RPBE. In rev-vdW-DF2, all of them were too strong. RPBE's error is mostly that of NH₃ and two alkanes, which it binds too weakly or not at all. In rev-vdW-DF2, 7 differences between them of over 0.2 eV (0.61 on average) were 25% off, and 100% had the right sign. So rev-vdW-DF2 missed our pass mark (0.2 eV and 25%, with differences under 50% off and 85% right in sign). Trends between faces are barely tested. No measured case had a halogen, a precursor or a large ligand, or was on Mo or a compound.", "In all 26 whole reactions that were checked against tabulated enthalpies (of metal halides, carbonyls and RuO₄), all four methods put the way from the gaseous precursor to the film too far uphill, by a mean 1.6 to 1.9 eV a molecule (47% to 57% of the mean size). Their spread doesn't show this error, and how it's shared among the steps is unknown.", "That check is of clean faces. Among spectators only two values were checked, water's binding among O on Ru and CO's barrier to burning among O on Rh (with 0.44 of a layer, against the measured 0.5), and the mean absolute error was 0.18 eV (20% of the mean size) in rev-vdW-DF2, 0.33 (37%) in r²SCAN+rVV10, 0.18 (21%) in optB88-vdW and 0.27 (30%) in RPBE. These are too few for a pass.", "A lower arrangement may exist. A fragment that is no step's reactant has seldom had such a start.", "Of 161 random states and tops on covered faces, a search twice as long from another seed found one lower by over 0.1 eV for 29 (18%), by 1.12 eV at most, and only a higher one for 25. It found one for 1 of the 2 that had none.", "In 14 random cases with no spin in the narrower cells, VASP's r²SCAN+rVV10 gave the saddles' heights over their two ends within 0.008 eV of this program's on average (1.0% of their mean size), and 0.04 eV at worst."], "search": "The learned potential PET-MAD relaxed 68 starts, and then 32 changes to the lowest. Some were set aside, as it broke up (5 starts); one of the slab's atoms left its site (1 start). Another learned potential relaxed the lowest again. DFT relaxed 5 of the proposed structures.", "reaction": "Al(solid) + CH4(g) → AlH(CH3)*", "its_energy_eV": {"covered": {"rev-vdW-DF2": -0.28, "r²SCAN+rVV10": -0.32, "optB88-vdW": -0.38, "RPBE": 0.4, "range": "0.78 eV, 226% of their mean size (0.10 eV without RPBE)", "signs": "differ, but only by RPBE's"}, "clean": {"rev-vdW-DF2": -0.17, "r²SCAN+rVV10": -0.22, "optB88-vdW": -0.26, "RPBE": 0.16}}, "rise_from_the_clean_face_eV": {"rev-vdW-DF2": -0.1, "r²SCAN+rVV10": -0.11, "optB88-vdW": -0.11, "RPBE": 0.24, "range": "0.35 eV, 250% of their mean size (0.01 eV without RPBE)", "signs": "differ, but only by RPBE's"}, "in_rev-vdW-DF2": {"bonded": "Al to 2 Al and 1 Ti; H to 1 Ti; Al to a spectator's N", "bonded_on_the_clean_face": "Al to 3 Al and 1 Ti; H to 1 Al", "bonds_to_the_slab_Å": {"Al1–Al(s)": [2.64, 2.94], "Al1–Ti(s)": [2.75], "H6–Ti(s)": [1.88]}, "own_bonds_Å": {"Al1–C2": 2.0, "C2–H3": 1.1, "C2–H4": 1.1, "C2–H5": 1.1, "Al1–H6": 1.78}, "bader_charge_e": 0.07, "bader_charges_e": {"Al1": 1.63, "C2": -0.69, "H3": -0.02, "H4": -0.03, "H5": -0.02, "H6": -0.81}, "work_function_eV": {"the_layer_alone": 3.06, "with_it": 3.08}, "wavenumbers_cm-1": "76 99 149 196 208 340 503 576 601 646 1072 1166 1276 1391 1402 2909 2973 2986", "to_the_nearest_spectators_Å": ["Al1–N(l) 1.98", "H3–H(l) 3.31", "H3–H(l) 3.37"], "structure_Å": "Al1 0.00 0.00 1.41; C2 -0.38 0.99 3.10; H3 -0.77 2.00 2.89; H4 -1.12 0.49 3.75; H5 0.54 1.12 3.69; H6 -1.39 -0.66 0.52; Ti(s) -0.77 -0.29 -1.22; Al(s) 0.66 2.03 -0.16; Al(s) 0.73 -2.53 0.09; N(l) 0.75 -1.73 2.00; H(l) -2.21 4.99 2.79; H(l) 0.71 5.03 2.82"}, "run_times": ["a search for a fragment's layers with the learned potential PET-MAD (174 atoms): 5,195 s on 16 vCPUs (AMD EPYC).", "anneals by molecular dynamics, and relaxations with a learned potential, and not DFT (129 atoms): 114 s on one shared H100.", "relaxations with a learned potential, and not DFT, 2 runs (129 to 135 atoms): 2 s each on one shared H100.", "rev-vdW-DF2 relaxation of a slab in our DFT code, 10 runs (129 to 135 atoms): 82 to 302 s each on 16 vCPUs (AMD EPYC, Intel Xeon).", "rev-vdW-DF2 single point on a slab in our DFT code, with a search for lower electronic states, 4 runs (129 to 135 atoms): 26 to 314 s each on 16 vCPUs (AMD EPYC).", "a search for a fragment's poses with the learned potential PET-MAD (90 atoms): 169 s on 16 vCPUs (AMD EPYC).", "a search for a fragment's poses among spectators with the learned potential PET-MAD (135 atoms): 470 s on 16 vCPUs (AMD EPYC).", "r²SCAN+rVV10 single point on a slab in our DFT code, with a search for lower electronic states, 2 runs (129 to 135 atoms): 182 to 234 s each on 16 vCPUs (AMD EPYC, Intel Xeon).", "optB88-vdW single point on a slab in our DFT code, with a search for lower electronic states, 2 runs (129 to 135 atoms): 51 to 73 s each on 16 vCPUs (AMD EPYC).", "RPBE single point on a slab in our DFT code, with a search for lower electronic states, 2 runs (129 to 135 atoms): 34 to 43 s each on 16 vCPUs (AMD EPYC).", "rev-vdW-DF2 force constants of an adsorbate by finite differences in our DFT code (135 atoms): 566 s on 16 vCPUs (AMD EPYC)."]}